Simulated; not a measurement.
{"formula": "ICl2", "space_group": "P1", "property": "spin–orbit splittings at the band edges", "method": {"name": "r²SCAN with spin–orbit coupling", "program": "dft", "known_error": "In our tests on 11 semiconductors with no atom heavier than tellurium, r²SCAN's split-off energies were typically 5% under the measured ones (in Carrier and Wei, arXiv:cond-mat/0403409), while its gaps are usually too narrow, and its spin splittings have had only one test against measurement (Sakano et al., arXiv:1205.3005)."}, "notes": ["The bands, and so the gap, were made self-consistent with spin–orbit coupling, with no atom moved.", "Coordinates of k are in the reciprocal axes of the conventional cell.", "The remaining notes are on the crystal's structure and ground state.", "The gap of a halide in r²SCAN+rVV10 is typically 25 to 35% too narrow, by our tests.", "With spin–orbit coupling a gap in r²SCAN+rVV10 is usually too narrow, so it needn't be nearer the real one than the gap without."], "caution": "The crystal's structure or ground state is in some doubt; see the notes after the results.", "structure": {"cell": {"a": 4.178, "b": 6.884, "c": 7.562, "alpha": 83.87, "beta": 91.15, "gamma": 71.62}, "sites": [["I", "1a", 0, 0, 0], ["I", "1a", 0.1638, 0.7002, 0.5247], ["Cl", "1a", 0.0838, 0.2558, 0.7811], ["Cl", "1a", 0.4221, 0.7029, 0.8341], ["Cl", "1a", 0.6464, 0.2378, 0.1796], ["Cl", "1a", 0.9172, 0.6791, 0.2193]], "relaxed_in": "r²SCAN+rVV10", "starting_structure": "a calculated one from the Open Quantum Materials Database"}, "values": {"r²SCAN_gap_without_the_coupling_eV": 1.98, "r²SCAN_gap_with_the_coupling_eV": 1.76, "valence_top_at": "near k = (−0.08, 0.31, 0.29)", "conduction_bottom_at": "near k = (0.07, 0.57, 0.44)", "valence_spin_splitting_meV": 87, "conduction_spin_splitting_meV": 110, "conduction_spin_splitting_coefficient_α_eV_Å": 0.61}, "ground_state": {"method": "r²SCAN+rVV10", "program": "dft", "energy_above_hull_meV_per_atom": 22, "magnetic_order": "none"}, "notes_on_the_results": {"notes": ["Without the coupling, neither edge is a threefold level that lies clear of the other bands, so no split-off energy is given.", "Spins at the valence edge: the band's two branches lie 87 meV apart, with their spins roughly along [1 0 1]. The edge is a valley away from the k-points at which time reversal makes them meet, so it has no linear coefficient. Of such points the band comes nearest to the edge at Γ, 30 meV lower, near which its branches part by 2αk, with α of 0.38 eV Å roughly along [3 2 −3] and 0.05 across it.", "Spins at the conduction edge: the band's two branches lie 109 meV apart. The edge lies 0.127 Å⁻¹ from the zone-boundary point k = (0, 0.5, 0.5), where time reversal makes them meet, and 31 meV lower than the band there. Near that point they part by 2αk, with a linear coefficient α of 0.61 eV Å along [1 2 −3], 0.10 roughly along [3 −3 −1], and next to nothing at right angles to both. The edge's offset is partly in a direction with less splitting, and parts the levels only as 0.096 Å⁻¹ would at the largest α. The spins keep mostly to one axis, roughly along [3 0 −1]. Their component along it makes up 97% of their squared length, with each direction of k weighted by its splitting squared. Rashba's pattern makes up 32% of the spins' squared length, with the same weights.", "The remaining notes are on the crystal's structure and ground state.", "The crystal's relaxation moved far from the starting structure.", "Learned potentials relaxed some other structures of this formula and put them higher, and DFT didn't calculate them, so one may still be lower."]}, "run_times": {"this_property": ["r²SCAN single point, 2 runs (6 atoms): 16 s (48 k-points) and 21 s (210 k-points) on 4 vCPUs.", "r²SCAN single point with band energies (6 atoms, 48 k-points, bands at 180 k-points): 8 s on 16 vCPUs (Intel Xeon).", "r²SCAN single point with band energies, 2 runs (6 atoms, 48 k-points): 14 s (bands at 15 k-points) and 15 s (bands at 46 k-points) on 4 vCPUs (Intel Xeon).", "r²SCAN+SOC single point with band energies (6 atoms, 48 k-points, with a search for the band edges over many further k-points): 48 s on 16 vCPUs (Intel Xeon).", "Together these used 19 vCPU-minutes."]}}